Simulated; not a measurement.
{"film": "amorphous In–Ga oxide (In:Ga = 3:1)", "defect": "two H in an oxygen vacancy", "method": "Plane-wave PAW DFT in VASP 6.6.1, with the potentials In_d, Ga_d_GW, Zn, O and H, at 450 eV, in a periodic amorphous cell of about 72 metal atoms, made self-consistent at the one k-point (¼, ¼, ¼). Each run begins with a rough one in PBEsol, which in a charged cell gives a BRMIX warning, as it starts from neutral atoms. Every run is a single point at a structure that r²SCAN relaxed in our DFT code, in a cell that a learned potential had quenched. A defect's structure is a minimum from a search about one site. It needn't be the lowest there, nor its charge the stable one. The cell has one defect for about 100 O, and a uniform background cancels any charge. Its O are matched to the perfect film's by the least movement, which also names any vacant site, and a distance from the defect is from the nearest of that site and its H. r²SCAN and LAK are meta-GGAs, and HSE06 is a screened hybrid. A quadrupole coupling, as NMR sees it, is C_Q = eQV_zz/h, where V_zz is the largest principal value in size of the electric field gradient at the nucleus, with the atoms at rest and no spin. η is that tensor's asymmetry, from 0 to 1, and near 1 the sign of C_Q means little. Q is 2.85783 for ²H, −25.58 for ¹⁷O, 772 for ¹¹⁵In, 107 for ⁷¹Ga and 122 for ⁶⁷Zn, in mb (Pyykkö, Mol. Phys. 116, 1328, 2018), the last good to 8%. The cores are frozen, so their polarisation is left out. The atoms described are any H, any hydroxyl's O, the nearest metal to any H on metal and, where electrons are trapped, the nearby metal or pair of metals whose spheres gain most s electrons in r²SCAN. Beside an H, those must also match the metals that hold the electrons in our DFT code. If that leaves no O or no metal, the most changed one is added, which is that within 4 Å whose 1s level the defect moves most, up or down. In, Ga and Zn count as bonded to O within 2.65, 2.35 and 2.5 Å, and to H within 2.45, 2.2 and 2.25, and H to O within 1.3.", "film's_making": "The film is modelled by 8 cubic, periodic and stoichiometric cells of 180 atoms, with no surface and no hydrogen of their own. A learned potential cooled each from a melt, at 10 K/ps from 1,900 to 700 K, at no pressure. r²SCAN relaxed the cells to zero pressure, though a cube keeps a shear stress of about 1 GPa, and aged them: it put a vacancy (neutral, and +2) or a proton at each O, or a hydride beside each metal atom, relaxed, undid that and relaxed again, and kept any form that was over 0.04 eV lower with no O–O or metal–metal bond. A wider search can still find lower ones. A sputtered or ALD film isn't made so, and its structure may differ.", "known_errors": "Against PySCF's r²SCAN with all electrons in 11 small molecules, the gradients at In, Ga and Zn were on average 10 to 12% too small with the usual potentials, and 2 to 4% with semicore ones, which free the next s and p shells. With either they were about 4% too small at O, and 3% too large at H. In four cells of amorphous InGaZnO₄, semicore potentials raised In's by 10%, Ga's by 9% and Zn's by 4%. No value here is corrected for that. In five defects' cells with the usual potentials, a cutoff of 600 eV or four k-points moved an element's in r²SCAN by under 1% on average. No larger cell was tried, and no second code has repeated a film.", "lab_check": "Against seven measured couplings of Zn, Ga and O in crystalline oxides and hydroxides, r²SCAN's median miss was 20%, which misses our bar of 15%, LAK's 20% and HSE06's 18%. r²SCAN's were 20 to 26% too small at three Ga, 43% at the one Zn, and up to 17% too large at three O. With semicore potentials, which we tried afterwards, its median miss was 18%. We found none at In or H, or in a film.", "series": "Quadrupole couplings: pairs of H in oxygen vacancies in amorphous In–Ga oxide (In:Ga = 3:1)", "cell": {"name": "cell 1, site 102", "atoms_with_no_defect": "In54 Ga18 O108", "side_Å": 13.27, "film's_density_g/cm³": 6.51}, "charge": "+2", "hydrogen_is": "one H on metal and a hydroxyl", "metals_about_the_vacant_site_in_the_perfect_film": "In2Ga2", "atoms_within_4_Å_of_the_defect_or_described_below,_by_their_numbers_in_this_cell,_xyz_in_Å": "the vacant site: 0.16 0.02 -0.54; H 179: 0.00 0.00 0.00; H 180: 0.64 -2.20 2.73; O 111: 0.21 -1.98 1.88; Ga 57: 1.03 -0.40 1.16; In 53: -1.90 0.74 -0.26; Ga 61: -0.31 -1.33 -2.26; O 122: -0.95 -2.90 4.33; O 118: 0.10 0.24 -3.11; In 9: -1.97 -2.07 2.63; O 81: 1.70 2.17 -0.31; O 92: -2.10 -0.76 -1.77; In 32: 0.66 2.06 -2.21; O 123: -0.37 -2.64 -0.97; In 17: 0.19 -3.93 0.60; O 80: 1.77 -4.54 3.73; O 169: 1.12 0.60 2.67; O 156: 2.23 -3.62 0.82; O 158: 2.77 -0.45 0.62; O 73: -1.17 2.51 -1.25; O 168: -1.83 1.88 1.44; O 101: -2.68 -0.94 1.02; O 164: 2.23 -1.82 -1.94; In 28: 3.46 -3.81 2.64; In 24: 0.66 -4.03 5.42; O 157: -1.80 -0.29 3.87; O 170: 3.85 -1.93 3.65; O 159: -1.93 -3.74 1.15; Ga 56: 3.31 1.29 0.02; In 20: -0.74 1.49 3.26; In 46: -2.67 -2.50 -0.49; In 50: -0.78 3.63 0.68; O 161: -0.14 -5.78 1.66; In 27: -1.48 -1.33 5.82; O 98: 2.44 0.14 5.26", "nuclei": [{"nucleus": "²H of atom 179", "is": "an H on metal", "neighbours_(and_how_many_O_each_metal_has)": "Ga at 1.60 Å (3 O), In at 2.05 Å (5 O); nearest O at 2.74 and 2.77 Å", "C_Q_MHz": {"r²SCAN": 0.083, "LAK": 0.086, "HSE06": 0.085}, "η": {"r²SCAN": 0.17, "LAK": 0.17, "HSE06": 0.17}}, {"nucleus": "²H of atom 180", "is": "a hydroxyl's H", "neighbours_(and_how_many_O_each_metal_has)": "nearest O at 0.970 and 2.37 Å; its O has Ga at 1.92 Å (3 O), In at 2.32 Å (6 O), In at 2.34 Å (6 O)", "C_Q_MHz": {"r²SCAN": 0.288, "LAK": 0.289, "HSE06": 0.29}, "η": {"r²SCAN": 0.04, "LAK": 0.04, "HSE06": 0.04}}, {"nucleus": "¹⁷O of atom 111", "is": "a hydroxyl's O", "neighbours_(and_how_many_O_each_metal_has)": "Ga at 1.92 Å (3 O), In at 2.32 Å (6 O), In at 2.34 Å (6 O); H at 0.970 Å", "from_the_defect_Å": 0.97, "in_the_perfect_film": "Ga at 1.81 Å (4 O), In at 2.12 Å (6 O), In at 2.13 Å (6 O)", "moved_from_there_Å": 0.23, "in_the_perfect_film_in_r²SCAN": {"C_Q_MHz": 5.08, "η": 0.76}, "C_Q_MHz": {"r²SCAN": -6.27, "LAK": -6.54, "HSE06": -6.21}, "η": {"r²SCAN": 0.69, "LAK": 0.64, "HSE06": 0.71}}, {"nucleus": "⁷¹Ga of atom 57", "is": "the nearest metal to an H on metal", "neighbours": "O at 1.81, 1.83 and 1.92 Å; H at 1.60 Å; nearest metal Ga at 3.06 Å", "from_the_defect_Å": 1.6, "in_the_perfect_film": "O at 1.81, 1.85, 1.86 and 1.89 Å; nearest metal Ga at 3.05 Å", "moved_from_there_Å": 0.14, "in_the_perfect_film_in_r²SCAN": {"C_Q_MHz": 19.0, "η": 0.56}, "C_Q_MHz": {"r²SCAN": 19.6, "LAK": 19.7, "HSE06": 20.4}, "η": {"r²SCAN": 0.38, "LAK": 0.37, "HSE06": 0.34}}], "other_atoms_within_4_Å": {"columns": "the atom (and its neighbours), its distance from the defect in Å, C_Q in MHz in the perfect film in r²SCAN, the same here in r²SCAN, LAK and HSE06, and η here in r²SCAN", "rows": ["In 53 (5 O and 1 H, was 6 O) 2.05 173 -200 -199 -212 0.50", "Ga 61 (4 O, was 5 O) 2.23 24.3 36.2 36.3 37.2 0.78", "O 122 (In4) 2.37 2.20 1.82 1.71 1.88 0.76", "O 118 (In2Ga) 2.58 3.83 5.30 5.02 5.49 0.10", "In 9 (6 O) 2.62 -120 189 188 198 0.79", "O 81 (In2Ga) 2.66 4.27 3.97 3.76 4.09 0.49", "O 92 (In3Ga) 2.68 -2.03 2.81 2.68 2.85 0.49", "In 32 (5 O, was 6 O) 2.69 289 259 254 271 0.91", "O 123 (In2Ga, was In3Ga) 2.74 3.60 -4.69 -4.42 -4.89 0.79", "In 17 (6 O) 2.78 155 238 237 252 0.27", "O 80 (In3) 2.79 5.33 5.28 4.85 5.59 0.37", "O 169 (In2Ga) 2.83 6.09 5.70 5.26 5.97 0.26", "O 156 (In4) 2.86 2.26 -2.73 -2.55 -2.87 0.79", "O 158 (InGa2) 2.88 4.52 4.83 4.54 5.05 0.40", "O 73 (In4) 2.91 0.91 1.22 1.13 1.29 0.87", "O 168 (In4) 2.99 -1.27 1.42 1.35 1.49 0.92", "O 101 (In4) 3.02 1.53 -1.79 1.65 -1.93 0.97", "O 164 (In3) 3.10 -3.90 -3.28 -3.11 -3.46 0.53", "In 28 (6 O) 3.25 122 115 113 121 0.33", "In 24 (6 O) 3.26 -133 -107 -108 -114 0.92", "O 157 (In4) 3.30 1.82 1.88 1.79 1.93 0.72", "O 170 (In3) 3.35 3.26 3.22 2.97 3.44 0.10", "O 159 (In4) 3.38 -2.23 -1.67 -1.53 -1.83 0.20", "Ga 56 (4 O) 3.44 13.6 -14.2 -14.4 -14.7 0.98", "In 20 (6 O) 3.66 -99 -88 -86 -92 0.81", "In 46 (6 O) 3.69 248 -254 -254 -267 0.84", "In 50 (5 O) 3.77 222 215 213 227 0.94", "O 161 (In3) 3.82 5.97 5.83 5.40 6.14 0.36", "In 27 (6 O) 3.85 -187 -209 -207 -220 0.79", "O 98 (In2Ga) 3.89 5.01 4.70 4.30 4.98 0.67"]}, "run_times": ["r²SCAN ground state, with core levels and field gradients, in VASP, 2 runs (180 to 181 atoms): 630 to 640 s each on 16 vCPUs (Intel Xeon).", "LAK ground state, with core levels and field gradients, in VASP (181 atoms): 553 s on 16 vCPUs (AMD EPYC).", "HSE06 ground state, with core levels and field gradients, in VASP (181 atoms): 2,912 s on 16 vCPUs (Intel Xeon)."]}